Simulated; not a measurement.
{"stack_from_the_bottom_up": "Rh(001) | Ir(001)", "subject": "The electrical resistance and the adhesion of a clean, sharp join of two conductors, as at the floor of a via in a chip's wiring.", "series": ["Sharp joins of Ir and Rh (what changes is their faces or their orientation, and with those the strains of the match)", "Sharp joins with Rh(001) (what changes is the other conductor, and with it the match of the lattices)", "Sharp joins with Ir(001) (what changes is the other conductor, and with it the match of the lattices)"], "method": {"structure": "Plane-wave PAW r²SCAN in our DFT code, at 0 K, with a smooth cutoff centred on 570 eV and no spin–orbit coupling. The slab has 40 atoms and 29 Å², with vacuum beyond it and a dipole correction. Its crystals share one plane lattice, at which each bulk was relaxed along the normal. Each lead's outer planes keep that bulk's spacing, and the upper ones move as one block. The rest was relaxed with 28 k-points in the plane and 0.2 eV of Gaussian smearing, without spin.", "search": "The learned potentials PET-MAD-XS and PET-MAD proposed forms, in 360 relaxations and short anneals. Those varied each crystal's translation and twin, and the number of each lead's atoms at its face (by whole formula units), which come from or go to its bulk. 2 of 2 independent searches ended within 0.01 J/m² of PET-MAD's lowest. r²SCAN relaxed 1 form, and the lowest that kept both leads' crystals whole is given. The faces, their terminations and orientation, and the repeat were chosen, and not searched. The interfaces were kept sharp, so mixing and reaction weren't tried.", "resistance": "Landauer transmission at zero bias between two semi-infinite perfect crystals, from plane-wave PAW DFT in our DFT code, in r²SCAN, PBEsol, LAK (the meta-GGA of Lebeda, Aschebrock and Kümmel) and PBEsol+SOC (with spin–orbit coupling), all on one structure. The junction's potential comes from a slab of 88 atoms, with about 15 Å or more of each crystal, k-points that span 38 Å or more, a Gaussian smearing of 0.1 eV and no search for lower electronic states. Each crystal's potential comes from a bulk run of its own. The plane waves fade out smoothly around 570 eV in r²SCAN, 360 eV in PBEsol, 570 eV in LAK and 360 eV in PBEsol+SOC. The conductance per area, G, is averaged over the electrons' energies at 300 K, with the atoms at rest, and is summed over 91 inequivalent k-points in r²SCAN, on a fixed mesh of 18×18. With G₁ and G₂ the perfect crystals' ballistic conductances, the specific resistance is 1/G − (1/G₁ + 1/G₂)/2, a formula that takes the arriving electrons' directions to be randomised. 1 fΩ m² is 10⁻¹⁵ Ω m².", "adhesion": "The work of adhesion parts two materials. A bare lead is left with a perfect, pure face, for which any atoms come from or go to its bulk. Each half keeps the stack's plane lattice, and was shaken and relaxed by r²SCAN, with no search for reconstructions. The energies are single points with 58 k-points and 0.15 eV of smearing, extrapolated to none, each with a search for lower electronic states, which tries other magnetic orders in r²SCAN only. PBEsol and RPBE use r²SCAN's structures, scaled evenly to their own mean volume of the two leads."}, "checks_and_errors": {"resistance": "This method missed its lab check. On sharp joins of 27 pairs of elemental metals, the main method differed from the resistances measured in cold, mostly sputtered multilayers by a factor of 1.8 on average, with 16 too high, and several off by over threefold. A magnet counted by a quarter of the sum of its two spins' resistances. Without the 4 pairs that mix most in those samples the mean factor was 1.6. Where two pairs' measurements differ by over 75%, it ordered them rightly 83% of the time. Through a layer of h-BN it was many orders of magnitude under the one measurement, whose transferred sheet may not have been in clean contact. We found no usable measurement for a conducting liner, a residue or a compound's join. As a second code, SIESTA with TBtrans repeated 88 of our smaller junctions in PBEsol, on the same structures and by the same formula. Of those, 53 had a liner or residue, and 81 were drawn at random. It gave no result on 2 more. It hadn't finished 2 more. Our DFT code's whole resistance differed from SIESTA's by a median 1.9%, and by at most 17%.", "adhesion": "Works of adhesion missed our lab check, on 12 similar pairs, nearly all with Cu. Clean cells at 0 K differed from the measurements, most of which were made hot, by 99% of their size on average (10 too high).", "our_tests_of_these_stacks": "In 12 stacks, longer leads with refined k-points moved the resistance by under 4%, but by 9% through graphene. In eight, denser k-points moved the work by under 1%. Relaxing 4 Å more of each lead moved the work by up to 3%, and the resistance by up to 4% in six joins and by 5, 9 and 21% through three crystalline films. In 12 joins drawn at random, a search of twice the effort from another seed found a form over 0.01 J/m² lower once, by 0.02 J/m². Another orientation can change both values far more.", "limits": "A real join is often rough, mixed or contaminated. A small repeat has no widely spaced misfit dislocations, and fixes the crystals' orientation and strain."}, "layers_in_r²SCAN": {"lower Rh": {"crystal": "fcc", "surface_cells": 4, "principal_strains_in_the_plane_percent": [0.6, 0.6], "strain_along_the_normal_percent": -0.5}, "upper Ir": {"crystal": "fcc", "surface_cells": 4, "principal_strains_in_the_plane_percent": [-0.6, -0.6], "strain_along_the_normal_percent": 0.5, "least_angle_between_its_closest_rows_and_those_of_the_crystal_below_deg": 0}, "atoms_added_to_the_lower_and_the_upper_lead's_perfect_face": [0, 0]}, "resistance": {"by_method": {"r²SCAN": {"specific_resistance_fOhm_m2": 0.0678, "conductance_per_fOhm_m2": 1.904, "perfect_crystal's_ballistic_conductance_per_fOhm_m2": {"lower Rh": 2.33, "upper Ir": 2.06}, "percent_of_channels_reflected": {"lower Rh": 18.3, "upper Ir": 7.48}, "percent_that_must_reflect_for_want_of_a_channel_at_the_same_wavevector_of_this_cell": {"lower Rh": 12.0, "upper Ir": 0.0}, "change_in_the_resistance_on_every_other_k_point_percent": 2.8}, "PBEsol": {"specific_resistance_fOhm_m2": 0.0625, "conductance_per_fOhm_m2": 1.928, "perfect_crystal's_ballistic_conductance_per_fOhm_m2": {"lower Rh": 2.32, "upper Ir": 2.08}, "percent_of_channels_reflected": {"lower Rh": 16.8, "upper Ir": 7.31}, "percent_that_must_reflect_for_want_of_a_channel_at_the_same_wavevector_of_this_cell": {"lower Rh": 11.0, "upper Ir": 1.0}, "change_in_the_resistance_on_every_other_k_point_percent": 4.7}, "LAK": {"specific_resistance_fOhm_m2": 0.0839, "conductance_per_fOhm_m2": 1.842, "perfect_crystal's_ballistic_conductance_per_fOhm_m2": {"lower Rh": 2.37, "upper Ir": 2.02}, "percent_of_channels_reflected": {"lower Rh": 22.1, "upper Ir": 8.77}, "percent_that_must_reflect_for_want_of_a_channel_at_the_same_wavevector_of_this_cell": {"lower Rh": 15.0, "upper Ir": 1.0}, "change_in_the_resistance_on_every_other_k_point_percent": 1.6}, "PBEsol+SOC": {"specific_resistance_fOhm_m2": 0.0847, "conductance_per_fOhm_m2": 1.769, "perfect_crystal's_ballistic_conductance_per_fOhm_m2": {"lower Rh": 2.27, "upper Ir": 1.92}, "percent_of_channels_reflected": {"lower Rh": 22.2, "upper Ir": 7.79}, "percent_that_must_reflect_for_want_of_a_channel_at_the_same_wavevector_of_this_cell": {"lower Rh": 16.0, "upper Ir": 1.0}, "change_in_the_resistance_on_every_other_k_point_percent": -3.5}}, "range_across_methods_as_percent_of_their_mean": 29.6, "what_it_adds_to_a_via_of_10_by_10_nm_in_r²SCAN_ohm": 0.678, "specific_resistance_if_the_join_scattered_every_electron_at_random_from_r²SCAN's_leads_fOhm_m2": 0.457}, "adhesion": {"lower Rh | upper Ir": {"work_of_adhesion_J_m2": {"r²SCAN": 5.9, "PBEsol": 6.26, "RPBE": 4.88}, "work_functions_of_the_parted_faces_in_r²SCAN_eV": {"lower half": 5.12, "upper half": 5.66}}}, "bonds_and_charges_in_r²SCAN": {"lower Rh | upper Ir": {"spacing_of_the_two_first_layers_A": 1.9, "their_ranges_of_heights_A": [0.0, 0.0], "pairs_of_the_two_materials": {"Rh-Ir": {"shortest_A": 2.7, "within_3.4_A": {"per_nm2": 54.7, "mean_A": 2.7}}}, "atoms_at_the_interface": {"lower Rh": {"Rh": {"atoms": 4, "mean_bader_charge_e": 0.05}}, "upper Ir": {"Ir": {"atoms": 4, "mean_bader_charge_e": -0.04}}}}, "the leads' deeper relaxed planes": {"lower Rh": {"Rh": {"atoms": 8, "mean_bader_charge_e": -0.01}}, "upper Ir": {"Ir": {"atoms": 8, "mean_bader_charge_e": 0.0}}}, "net_bader_charge_e_per_nm2": {"lower Rh": 0.5, "upper Ir": -0.5}}, "structure": {"about": "The relaxed slab. Its first 8 atoms and its next 8 are perfect crystal, which the lower and the upper lead continue.", "cell_A": [[5.4064, 0.0, 0.0], [0.0, 5.4064, 0.0], [0.0, 0.0, 31.0]], "atoms_A": [["Rh", 0.0, 0.0, 8.391], ["Rh", 0.0, 2.703, 8.391], ["Rh", 2.703, 0.0, 8.391], ["Rh", 2.703, 2.703, 8.391], ["Rh", 4.055, 4.055, 6.5], ["Rh", 4.055, 1.352, 6.5], ["Rh", 1.352, 4.055, 6.5], ["Rh", 1.352, 1.352, 6.5], ["Ir", 4.056, 1.35, 21.766], ["Ir", 1.353, 1.35, 21.766], ["Ir", 4.056, 4.053, 21.766], ["Ir", 1.353, 4.053, 21.766], ["Ir", 2.705, 2.702, 23.697], ["Ir", 0.002, 2.702, 23.697], ["Ir", 2.705, -0.002, 23.697], ["Ir", 0.002, -0.002, 23.697], ["Rh", 4.056, 4.054, 14.081], ["Rh", 4.056, 1.351, 14.081], ["Rh", 1.352, 4.054, 14.081], ["Rh", 1.352, 1.351, 14.081], ["Rh", 2.704, 2.703, 12.172], ["Rh", 2.704, -0.001, 12.172], ["Rh", 0.001, 2.703, 12.172], ["Rh", 0.001, -0.001, 12.172], ["Rh", 1.352, 1.351, 10.272], ["Rh", 1.352, 4.054, 10.272], ["Rh", 4.055, 1.351, 10.272], ["Rh", 4.055, 4.054, 10.272], ["Ir", 2.704, 2.702, 15.986], ["Ir", 0.001, 2.702, 15.986], ["Ir", 2.704, -0.001, 15.986], ["Ir", 0.001, -0.001, 15.986], ["Ir", 1.353, 4.054, 17.896], ["Ir", 4.056, 4.054, 17.896], ["Ir", 1.353, 1.35, 17.896], ["Ir", 4.056, 1.35, 17.896], ["Ir", 0.001, -0.001, 19.843], ["Ir", 2.705, -0.001, 19.843], ["Ir", 0.001, 2.702, 19.843], ["Ir", 2.705, 2.702, 19.843]]}, "run_times": ["r²SCAN relaxation of a bulk crystal, in our DFT code (1 atoms): 12 s on 16 vCPUs (AMD EPYC).", "r²SCAN relaxation of a bulk crystal, in our DFT code (1 atoms): 8 s on 8 vCPUs (AMD EPYC).", "r²SCAN relaxation of the bulk crystals on their common plane lattice, in our DFT code (1 atoms): 29 s on 16 vCPUs (AMD EPYC).", "search for the stack's forms with the learned potentials PET-MAD-XS and PET-MAD, 2 runs (40 atoms): 149 to 179 s each on 16 vCPUs (AMD EPYC).", "r²SCAN relaxation of the stack, in our DFT code (40 atoms): 219 s on 16 vCPUs (AMD EPYC).", "r²SCAN single point, in our DFT code (40 atoms): 49 s on one H200.", "r²SCAN relaxation of one of the parted halves, in our DFT code, 2 runs (20 atoms): 39 to 44 s each on 16 vCPUs (AMD EPYC).", "r²SCAN single point, in our DFT code, 2 runs (20 atoms): 209 to 1,352 s each on 16 vCPUs (AMD EPYC).", "PBEsol relaxation of a bulk crystal, in our DFT code, 2 runs (1 atoms): 5 to 8 s each on 16 vCPUs (AMD EPYC).", "PBEsol single point, in our DFT code, 2 runs (20 atoms): 135 to 146 s each on 16 vCPUs (AMD EPYC).", "RPBE relaxation of a bulk crystal, in our DFT code, 2 runs (1 atoms): 8 to 9 s each on 16 vCPUs (AMD EPYC).", "RPBE single point, in our DFT code, 2 runs (20 atoms): 136 to 137 s each on 16 vCPUs (AMD EPYC).", "PBEsol single point, in our DFT code (40 atoms): 16 s on one H200.", "RPBE single point, in our DFT code (40 atoms): 20 s on one H200.", "r²SCAN transmission in our DFT code (88 atoms): 30 s on one H200.", "PBEsol transmission in our DFT code (88 atoms): 23 s on one H200.", "LAK transmission in our DFT code (88 atoms): 48 s on one H200.", "PBEsol+SOC transmission in our DFT code (88 atoms): 99 s on one H200."]}